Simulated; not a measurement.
{"property": "XPS core-level shifts at a defect", "host": "Hf₀.₅Zr₀.₅O₂ in hafnia's polar orthorhombic form, with Hf and Zr in alternate (001) planes", "formula": "HfZrO4", "space_group": "Pc", "defect": "W on a site of Hf next to an interstitial O", "symbol": "W_Hf–O_i(0)", "charge": 0, "series": ["Core-level shifts of W in Hf₀.₅Zr₀.₅O₂ in hafnia's polar orthorhombic form, with Hf and Zr in alternate (001) planes", "Core-level shifts of the host's atoms around a guest on a site of Hf next to an interstitial O in Hf₀.₅Zr₀.₅O₂ in hafnia's polar orthorhombic form, with Hf and Zr in alternate (001) planes"], "method": "Every value is calculated by DFT, and not measured, in the plane-wave PAW program VASP 6.6.1. The cell has 144 sites, on a lattice from r²SCAN in our DFT code, with one mean-value k-point, a cutoff of 410 eV and the PAW files Hf_sv_GW, O, W_sv and Zr_sv. The start is the lowest state of this charge in an earlier search of many sites, shapes and spins, in r²SCAN and HSE06. Its relaxation is in the meta-GGA r²SCAN, as a closed shell. That state's bonds, charges and core levels are used to choose at most three atoms, within 5.5 Å of the defect. On that structure, r²SCAN, the screened hybrid HSE06 and the GGA PBEsol give each one's binding energy as the difference of two total energies (ΔSCF), without and with a whole core hole. Its electron leaves the cell, the valence electrons relax, and the atoms and the other core electrons are held. The hole has no spin, and there is no spin–orbit coupling. Such an energy holds a constant of the PAW file, so only its shift is given, from a reference in the same supercell. Our own code aligns each cell with the perfect one by its far atoms' core levels, and takes out the potential of a charged defect's images, as Kumagai and Oba's point charges (Phys. Rev. B 89, 195205) in the crystal's calculated static permittivity. Bader charges are from critic2, with the smooth valence density summed in the whole density's basins, so they can differ from all-electron ones. The warm-ups start from neutral atoms' density, which in a charged cell draws a harmless warning from VASP's mixer (BRMIX).", "definitions": "A positive shift is to a higher binding energy. It's that between two peaks of one sample, with one Fermi level, in the limit of few defects. A defect that moves the Fermi level also moves all the peaks together, which isn't counted. A charged defect's own potential is counted, with no screening by free carriers or by a nearby defect of the other sign. The initial-state part is from the Kohn–Sham core level in the ground state, and the screening part is the rest, which is negative where the electrons screen the hole better than at the reference. The final state is the one that an SCF with a closed shell reached, and there are no satellites, widths or intensities. Few atoms lie beside a dilute defect, so a shift doesn't show that its peak could be seen. A small v is a vacancy.", "lab_check": "This method missed its lab check, whose mark was a mean miss of 25%. On 36 shifts of a host's atom with one or two known bonds changed, r²SCAN's mean miss was 0.63 eV, or 56% of the measured shifts' mean size (59% in HSE06 and 52% in PBEsol). Of the 34 that were measured at 0.3 eV or more, it gave 33 the right sign and 1 almost no shift, but it gave the smaller shift of Si–H in silicon the wrong sign. All are lines of O, C, Si, Ge or As, so no metal's line was checked, and none was measured at a lone defect in a bulk crystal. They are of the same bond at a surface, at an interface or in a film, where its strain, screening and charge differ. Our shift was too large in 13 of the 14 where our defect was charged (mostly O–H), and too small in 15 of the 22 where it was neutral. On 6 shifts between two forms of a guest, mostly in heavily doped or implanted samples, r²SCAN's mean miss was 2.55 eV (89%), with every sign right. Most of that miss is from two shifts in SiO₂ between forms of opposite charge, which it made about 2.5 times too large.", "known_error": "In our tests in r²SCAN, a cell about twice as large moved 35 shifts at 16 charged defects by a mean 0.02 eV (1.5% of their mean size) and at most 0.08, and 12 shifts at 6 neutral ones by a mean 0.04 eV (6%) and at most 0.15, at a deep defect in silicon. A cutoff of 600 eV with harder PAW files for the light elements moved 20 shifts by a mean 0.01 eV (0.7%). Like atoms' core levels in the perfect cells differ by up to 0.04 eV, and mostly by under 0.01, so a shift of under 0.1 eV means little. Searching 61 defects again, with three times the random moves, found a lower state at 7 of their 183 stable charges (4%).", "lines": [{"line": "W 4f", "atom": "W2", "which": "the defect's own W", "neighbours_in_r²SCAN": "7 O at 1.84 to 2.22 Å", "Bader_charge_in_r²SCAN_e": 3.01, "against": "the line of W_Hf(+2) in the same crystal", "shift_eV": {"r²SCAN": -0.82, "HSE06": -0.85, "PBEsol": -0.79}, "agreement_between_methods": "The three methods agree on the sign. They span 0.06 eV, or 7% of their mean size.", "parts_in_r²SCAN_eV": {"initial_state": -0.79, "screening": -0.03}, "alignment_and_images_included_in_r²SCAN_eV": -0.22, "reference_sites_in_r²SCAN": [{"neighbours": "7 O at 1.84 to 2.19 Å", "Bader_charge_e": 3.06}]}, {"line": "O 1s", "atom": "O3", "which": "part of the defect itself, on no site of O's own or sharing one", "neighbours_in_r²SCAN": "1 W at 1.84 Å, 1 O at 2.29 Å and 2 Zr at 2.39 to 2.40 Å", "Bader_charge_in_r²SCAN_e": -1.11, "against": "the mean line of O's sites in the perfect crystal", "shift_eV": {"r²SCAN": -0.09, "HSE06": -0.07, "PBEsol": -0.09}, "agreement_between_methods": "The three methods agree that it's within 0.1 eV of zero. They span 0.02 eV.", "parts_in_r²SCAN_eV": {"initial_state": 0.35, "screening": -0.44}, "alignment_and_images_included_in_r²SCAN_eV": 0.05, "reference_sites_in_r²SCAN": [{"share": 0.25, "neighbours": "2 Hf at 2.12 to 2.24 Å and 2 Zr at 2.15 to 2.26 Å", "Bader_charge_e": -1.34, "shift_from_the_mean_eV": 0.21}, {"share": 0.25, "neighbours": "2 Hf at 2.13 to 2.25 Å and 2 Zr at 2.13 to 2.26 Å", "Bader_charge_e": -1.34, "shift_from_the_mean_eV": 0.23}, {"share": 0.25, "neighbours": "2 Hf at 2.04 to 2.13 Å and 1 Zr at 2.17 Å", "Bader_charge_e": -1.32, "shift_from_the_mean_eV": -0.22}, {"share": 0.25, "neighbours": "2 Zr at 2.04 to 2.16 Å and 1 Hf at 2.13 Å", "Bader_charge_e": -1.32, "shift_from_the_mean_eV": -0.22}]}, {"line": "Zr 3d", "atom": "Zr13", "which": "the Zr whose bonds the defect changes most, or one of several such, which is on or near a site of its own, 2.4 Å from the nearest part of the defect", "neighbours_in_r²SCAN": "8 O at 2.01 to 2.39 Å", "Bader_charge_in_r²SCAN_e": 2.68, "against": "the line of Zr in the perfect crystal", "shift_eV": {"r²SCAN": -0.15, "HSE06": -0.16, "PBEsol": -0.15}, "agreement_between_methods": "The three methods agree on the sign. They span 0.01 eV, or 7% of their mean size.", "parts_in_r²SCAN_eV": {"initial_state": -0.12, "screening": -0.03}, "alignment_and_images_included_in_r²SCAN_eV": 0.05, "reference_sites_in_r²SCAN": [{"neighbours": "7 O at 2.04 to 2.26 Å", "Bader_charge_e": 2.67}]}], "structure_in_r²SCAN": {"shape": "One O lies between the sites, with 1 W at 1.92 Å, 1 Hf at 2.18 Å, 1 Zr at 2.21 Å and 7 O at 2.29 to 2.75 Å. One W lies 0.31 Å from a 7-fold site of Hf, with 7 O at 1.84 to 2.22 Å. One O lies between the sites, with 1 W at 1.84 Å, 8 O at 2.29 to 2.89 Å and 2 Zr at 2.39 to 2.40 Å. A 3-fold site of O is empty, 1.20 Å from the O, 1.92 Å from the W and 1.24 Å from the O. The empty site of O is of kind 3 of 4, which has 2 Hf at 2.04 to 2.13 Å and 1 Zr at 2.17 Å in the perfect crystal.", "largest_force_eV_per_Å": 0.03, "triplet_above_the_closed_shell_at_this_structure_and_k_point_eV": 2.87, "nearest_and_most_shifted_atoms": {"columns": "atom, x, y and z (Å from the defect's middle), Bader charge (e), and initial-state shift (eV; Hf 4f, O 1s, W 4f and Zr 3d) from its own site in the perfect crystal, or for one of the defect's own atoms from its reference", "rows": ["O1 -0.065 0.866 0.809 -1.16 +0.25", "W2 0.649 -0.897 0.527 +3.01 -0.79", "O3 -0.260 -0.494 -1.018 -1.11 +0.35", "O4 2.299 -0.148 -0.165 -1.25 +0.95", "O5 -0.690 -2.029 1.388 -1.26 +0.78", "O6 1.104 -0.283 2.424 -1.24 +0.48", "Hf7 -2.105 1.567 0.522 +2.64 +0.08", "O8 1.515 -2.423 -0.800 -1.31 +0.10", "Zr9 0.181 1.552 2.897 +2.67 -0.02", "O10 1.843 -2.421 1.621 -1.29 +0.29", "Zr11 0.269 1.499 -2.239 +2.67 +0.30", "O12 -0.999 2.708 -0.864 -1.35 +0.19", "Zr13 -2.305 -1.127 -2.071 +2.68 -0.12", "O14 -1.744 0.692 2.496 -1.30 +0.02", "O15 -1.390 -2.650 -1.127 -1.24 -0.80", "O16 -0.891 3.047 1.685 -1.33 -0.10", "Hf17 -2.163 -3.586 0.414 +2.64 -0.33"]}, "references": {"W_Hf(+2)": "One W lies on a 7-fold site of Hf, with 7 O at 1.84 to 2.19 Å."}, "primitive_cell_Å": ["0.0000 5.0511 0.0000", "-0.0077 0.0000 5.0781", "5.2654 0.0000 -0.0080"], "supercell_matrix": [[-2, 1, -1], [1, -2, -1], [-1, -2, 1]], "nearest_image_Å": 12.5}, "run_times": ["r²SCAN relaxation in VASP, with core levels and a triplet's single point, 2 runs (144 to 145 atoms): 1,136 to 1,463 s each on 16 vCPUs (AMD EPYC, Intel Xeon).", "r²SCAN relaxation of the perfect cell in VASP, with core levels (144 atoms): 748 s on 16 vCPUs (AMD EPYC).", "r²SCAN single point in VASP, and its Bader charges in critic2, 3 runs (144 to 145 atoms): 243 to 316 s each on 16 vCPUs (AMD EPYC, Intel Xeon).", "r²SCAN single points without a core hole and with each, in VASP, from a semilocal warm-up, 4 runs (144 to 145 atoms): 470 to 1,071 s each on 16 vCPUs (AMD EPYC, Intel Xeon).", "HSE06 single point without a core hole, in VASP, from a semilocal warm-up, 3 runs (144 to 145 atoms): 1,276 to 1,525 s each on 16 vCPUs (AMD EPYC, Intel Xeon).", "HSE06 single point with a core hole, in VASP, from a semilocal warm-up, 9 runs (144 to 145 atoms): 953 to 1,606 s each on 16 vCPUs (AMD EPYC, Intel Xeon).", "PBEsol single points without a core hole and with each, in VASP, from a semilocal warm-up, 4 runs (144 to 145 atoms): 350 to 577 s each on 16 vCPUs (AMD EPYC, Intel Xeon).", "PBEsol single point without a core hole, in VASP, from a semilocal warm-up (144 atoms): 122 s on 16 vCPUs (AMD EPYC)."]}